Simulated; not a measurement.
{"formula": "Sr2Au6ZnAl", "space_group": "C2/m", "property": "Mössbauer parameters", "of": {"nucleus": "197Au"}, "method": {"name": "r²SCAN", "program": "dft", "known_error": "Those of linear gold(I) were 11 to 38% too small, and those of square-planar gold(III) up to 1.9 mm/s off, most of all where the measured one is near zero."}, "notes": ["Spin–orbit coupling is left out, which can move the gradients at and beside Au. In our tests it moved some heavy elements' by next to nothing, and Bi's in Bi₂Se₃ by over half.", "The line was fitted to shifts from −1.47 to +2.45 mm/s, so one outside that range may be further off."], "values": {"sites": {"Au1": {"isomer_shift_mm_per_s": null, "quadrupole_splitting_mm_per_s": -2.28, "Vzz_1e21_V_per_m2": -21.4, "asymmetry": 0.16, "Vzz_axis": "at 23° to its shortest bond (to Al)"}, "Au2": {"isomer_shift_mm_per_s": null, "quadrupole_splitting_mm_per_s": -2.14, "Vzz_1e21_V_per_m2": -20.1, "asymmetry": 0.06, "Vzz_axis": "at 35° to its shortest bond (to Al)"}}}, "structure": {"cell": {"a": 12.635, "b": 5.699, "c": 8.612, "beta": 131.81}, "sites": [["Sr", "4i", 0.2549, 0, 0.8053], ["Au", "4i", 0.2492, 0, 0.3723], ["Au", "8j", 0.0124, 0.2478, 0.267], ["Zn", "2a", 0, 0, 0], ["Al", "2d", 0, 0.5, 0.5]], "relaxed_in": "r²SCAN", "starting_structure": "a calculated one from the Alexandria database"}, "ground_state": {"method": "r²SCAN", "program": "dft", "energy_above_hull_meV_per_atom": 79, "magnetic_order": "none"}, "notes_on_the_results": {"notes": ["The parameters are for atoms at rest. Velocities are for the γ ray of 77.3 keV. The splitting has the sign of eQVzz, for the ground level's tabulated quadrupole moment Q of +547 mb (Stone, IAEA, INDC(NDS)-0833, 2021). A site's number counts its element's sites in the structure's order.", "At Au1 the isomer shift comes out as +4.57 mm/s.", "At Au2 the isomer shift comes out as +3.96 mm/s.", "By Löwdin's projections in the DFT code, Au1's d orbitals hold 9.72 electrons, and dxy + dx²−y² − (dxz + dyz)/2 − dz² is +0.05, with z along the axis of Vzz; Au2's d orbitals hold 9.71 electrons, and dxy + dx²−y² − (dxz + dyz)/2 − dz² is +0.05, with z along the axis of Vzz. These counts move charge from anions to cations, so they compare only between sites with like neighbours, and to about 0.03 electron. A positive imbalance makes Vzz more positive, but uneven p orbitals, which aren't counted, often outweigh it.", "The isomer shift is against a source in Pt, from the density at the nucleus by a straight line that is fitted to the measured shifts of 12 sites. It misses those by nearly a fifth of their range, so the shift isn't given as a value."]}, "run_times": {"this_property": ["r²SCAN single point with electric field gradients (10 atoms, 1,792 k-points): 53 s on 16 vCPUs (Intel Xeon).", "r²SCAN single point with electric field gradients on a coarser k-mesh as a check (10 atoms, 864 k-points): 2.1 min on 4 vCPUs (Intel Xeon).", "r²SCAN single point (10 atoms, 384 k-points): 14 s on 16 vCPUs (AMD EPYC).", "Together these used 26 vCPU-minutes."]}}